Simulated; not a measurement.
{"property": "core-level binding energies and their shifts (XPS)", "surface": "bare amorphous InGaZnO₄", "species": "Ti(NMe2)4 (tetrakis(dimethylamido)titanium), after a reaction on the surface. It is split into C6H18N3Ti (bonded to the surface's O and Zn) and C2H6N (bonded to the surface's Ga). Within the adsorbate 1 Ti–N bond opened. Within the slab 1 Ga–O bond opened.", "structure_from": "r²SCAN+rVV10 in our DFT code relaxed it, after a search with a learned potential. That search was for the whole adsorbate and met this product on the way, so other products may lie lower, and the barrier to it wasn't calculated. In that functional it lies at -3.96 eV from the clean slab and the free adsorbate.", "series": ["Core levels of the products of the adsorption of the compounds M(NMe2)4 on bare amorphous InGaZnO₄, changing the central atom M"], "slab": "The slab was cut from a glass that the learned potential PET-MAD-S 1.6 quenched from the melt, and that r²SCAN+rVV10 relaxed to zero stress. Its lower part is held, and carries three split water molecules. That potential placed the water, and annealed the slab, and r²SCAN+rVV10 then chose among several forms. Here its cell has 51 O, 12 Zn, 12 In, 12 Ga, 30 H, Ti, 8 C and 4 N in all, on 1.16 nm², which makes 0.86 of the added species per nm². This is one patch of 1.2 nm² of one glass, whose sites differ from each other and from other patches'.", "definition": "A binding energy is the energy that takes one electron out of that atom's core shell, with the other electrons relaxed and the nuclei held, as in the main line of an X-ray photoelectron spectrum (XPS). It counts from the clean face's vacuum level, with the substrate's own lines held where they are on the clean face, as spectra are aligned in practice. A measured spectrum counts from the sample's Fermi level, and so lies several eV lower, so it's the distances between the lines here, the substrate's included, that compare with one. A shift is this line less the other, so that a positive one is a higher binding energy. Its initial-state part is the change in the depth of the shell's Kohn–Sham level without a hole, and its final-state part is the rest, which is negative where the hole is better screened. Satellites, multiplets and vibrations are left out.", "method": "Plane-wave PAW DFT in VASP 6.6.1, in r²SCAN, HSE06 and PBEsol, all on that one structure, with a cutoff of 450 eV, real-space projectors, Gaussian smearing of 0.05 eV, the Γ point, and the Coulomb kernel cut off across the vacuum. The PAW files are O, Zn, In_d, Ga_d, H, Ti_sv, C and N_GW. Each energy is the difference of two self-consistent total energies, with and without the hole (ΔSCF). The hole is spherical and has no spin, and the rest of the core is frozen. The runs have no spin. The electron leaves the slab. Our own classical correction turns the thin slab, with a hole in every cell, into a thick solid with one hole. It treats the hole as a charge in a layered dielectric (after Komsa and Pasquarello, Phys. Rev. Lett. 110, 095505, 2013), whose permittivity is the slab's own answer to a field in r²SCAN. With a hole the bands' fillings are held, with few or no empty bands, so VASP's warnings of too few bands and of their order are expected. The energy is minimised until a step gains under 3 meV, or for at most 16 steps (twice, if those still gain over 30), in PBEsol from the ground state's orbitals, and then in each other functional from the last one's. That aims at the state which grows out of the ground state, though where the hole pulls an empty level down, electrons can drift into it. Charges are Bader's, from critic2, and count the hole's own. They're only a rough guide to a shift, since a hole makes its atom's basin swell, and the border between two atoms of one element moves easily. So a species' gain of Bader electrons overstates what the hole draws from the slab, most of all where its atom is bonded to the surface. A bond here is a distance within about 0.4 Å of the sum of two covalent radii.", "scale": "The calculation gives only differences, so each functional is made to match one measured line of each element, which no shift depends on: Ti 2p3/2 at 453.8 eV from the Fermi level in titanium (as given by the X-Ray Data Booklet), with HSE06 made to match r²SCAN on TiCl4 gas instead; N 1s at 405.52 eV in NH3 gas (as given by Jana and Herbert, 2023); C 1s at 290.84 eV in CH4 gas (as given by Wang and Chong, 2025); Zn 2p3/2 at 1021.8 eV from the Fermi level in zinc (as given by the X-Ray Data Booklet), with HSE06 made to match r²SCAN on ZnMe2 gas instead; O 1s at 539.9 eV in H2O gas (as given by Ozaki et al., 2016); Ga 2p3/2 at 1116.4 eV from the Fermi level in gallium (as given by the X-Ray Data Booklet), with HSE06 made to match r²SCAN on GaMe3 gas instead; In 3d5/2 at 443.9 eV from the Fermi level in indium (as given by the X-Ray Data Booklet), with HSE06 made to match r²SCAN on InMe3 gas instead. ", "known_errors": "Our lab check was on OH, water and small molecules on oxides, half of them on TiO₂. r²SCAN missed 14 measured shifts between two lines of one element in one sample by 0.30 eV on average, or 11% of their mean size (HSE06 by 0.31 eV and PBEsol by 0.29 eV), and by 1.1 at most, and had the right sign in 14 of the 14 of 0.2 eV or more. It missed 4 distances between lines of unlike elements by 0.34 eV on average, or 0.16% (HSE06 by 0.26 eV and PBEsol by 0.53 eV), and by 0.5 at most. That met our own marks. It had no case like this one, with such a species on this sort of substrate, so these values' errors may be larger. A transition metal's own line in a compound is less sure: r²SCAN missed 6 measured shifts of Ti, Cr, Fe and Co between gases by 0.45 eV on average, or 18% (HSE06 by 0.30 eV). The scale of Ti, Zn, Ga and In is set in a metallic crystal, and carries over to other materials less well. On such scales r²SCAN's binding energies of gases were off from measurements by -0.1 to +0.1 eV for Sn, -1.2 to -0.3 eV for Ti, -1.1 to -0.3 eV for Cr, +0.3 to +0.4 eV for Fe and +0.2 to +0.9 eV for Co (at most 0.3%), and no other element was tested. A distance between such a line and another element's has that error too, and shifts between like compounds should be surer. On the molecules by which we chose the PAW files, r²SCAN's shifts differed on average from those of all-electron PySCF, whose whole core relaxes, by 0.09 eV for Ti (3%; 3 molecules; 0.10 eV in the final-state part alone), 0.04 eV for N (1%; 8 molecules; 0.02 eV in the final-state part alone), 0.05 eV for C (1%; 10 molecules; 0.03 eV in the final-state part alone), 0.14 eV for Zn (6%; 3 molecules; 0.29 eV in the final-state part alone), 0.03 eV for O (2%; 8 molecules; 0.05 eV in the final-state part alone), 0.04 eV for Ga (2%; 4 molecules; 0.29 eV in the final-state part alone) and 0.04 eV for In (2%; 3 molecules; 0.08 eV in the final-state part alone). In tests on a few insulators and semiconductors, a line moved by 0.03 eV on average and 0.16 at most with the holes twice as far apart, at the same coverage (21 holes, in PBEsol); by 0.03 eV on average and 0.10 at most with a thicker slab (9 holes, in PBEsol); by 0.01 eV on average and 0.08 at most with a finer k-mesh (15 holes, in PBEsol); by 0.03 eV on average and 0.13 at most with a cutoff of 600 eV and exact projectors (9 holes, in r²SCAN). Between our thin slabs of one compound, the distance of the substrate's own lines from each other varies by up to about 0.4 eV (0.7 in SrTiO₃). No shift of a surface species from a free molecule was checked against measurements, and such a one also has the error of the face's vacuum level. The lines are for this coverage, and include the field of the species in the other cells. In three PBEsol tests outside metals, a quarter of the coverage moved a line by 0.14 to 0.37 eV, or 14 to 27% of the species' change to the vacuum level. A line also depends on its structure: bonds 0.02 Å shorter moved one molecule's Hf 4f by 0.22 eV.", "substrate": {"about": "Its own lines are of a hole on one atom near the clean slab's middle, which is only 5 Å under its outermost atoms, moved by their initial-state shifts to the mean of that element's atoms there.", "binding_energy_eV": {"In 3d5/2": {"r²SCAN": 450.38, "HSE06": 450.5, "PBEsol": 450.19}, "Ga 2p3/2": {"r²SCAN": 1123.01, "HSE06": 1123.15, "PBEsol": 1122.76}, "Zn 2p3/2": {"r²SCAN": 1027.16, "HSE06": 1027.3, "PBEsol": 1027.0}, "O 1s": {"r²SCAN": 536.04, "HSE06": 536.05, "PBEsol": 536.09}}, "standard_deviation_of_those_atoms'_levels_in_r²SCAN_eV": {"In": 0.25, "Ga": 0.2, "Zn": 0.23, "O": 0.27}, "electronic_permittivity_in_the_slab's_middle_in_r²SCAN": 4.1, "change_of_the_vacuum_level_from_the_clean_face's_in_r²SCAN_eV": -1.99}, "lines": [{"line": "Ti 2p3/2", "atom": "Ti1", "which_is": "Ti in C6H18N3Ti, bonded to 3 N, and to O of the surface", "atoms_like_it_with_itself": 1, "bond_lengths_ang": {"N": [1.88, 2.0, 2.03], "surface O": [1.75]}, "height_over_the_clean_face's_outermost_heavy_atom_ang": 1.1, "doubt": "Its energy was slow to settle, probably as electrons drifted into a level that the hole pulls down. So every functional's value may include some or all of that transfer, and a measured line may be split, or lie higher. ", "binding_energy_eV": {"r²SCAN": 462.63, "HSE06": 462.81, "PBEsol": 462.31}, "shifts": [{"from": "free Ti(NMe2)4's Ti bonded to 4 N", "eV": {"r²SCAN": 2.06, "HSE06": 2.24, "PBEsol": 2.01}, "initial-state_part_in_r²SCAN_eV": 2.99, "final-state_part_in_r²SCAN_eV": -0.93}], "in_r²SCAN": {"bader_charge_without_and_with_the_hole_e": [2.08, 1.79], "species'_gain_of_bader_electrons_with_the_hole": 0.46, "correction_for_the_hole's_images_already_included_eV": 3.03}}, {"line": "N 1s", "atom": "N2", "which_is": "N in C2H6N, bonded to 2 C, and to Ga of the surface", "atoms_like_it_with_itself": 1, "bond_lengths_ang": {"C": [1.45, 1.45], "surface Ga": [1.84]}, "height_over_the_clean_face's_outermost_heavy_atom_ang": -0.2, "binding_energy_eV": {"r²SCAN": 403.68, "HSE06": 403.76, "PBEsol": 403.78}, "shifts": [{"from": "free Ti(NMe2)4's N bonded to 2 C and Ti", "eV": {"r²SCAN": 0.85, "HSE06": 0.87, "PBEsol": 0.78}, "initial-state_part_in_r²SCAN_eV": 1.59, "final-state_part_in_r²SCAN_eV": -0.74}], "in_r²SCAN": {"bader_charge_without_and_with_the_hole_e": [-1.28, -1.19], "species'_gain_of_bader_electrons_with_the_hole": 0.24, "correction_for_the_hole's_images_already_included_eV": 2.91}}, {"line": "C 1s", "atom": "C3", "which_is": "C in C2H6N, bonded to 3 H and N", "atoms_like_it_with_itself": 2, "bond_lengths_ang": {"H": [1.09, 1.1, 1.1], "N": [1.45]}, "height_over_the_clean_face's_outermost_heavy_atom_ang": 0.1, "binding_energy_eV": {"r²SCAN": 291.07, "HSE06": 291.14, "PBEsol": 290.94}, "shifts": [{"from": "free Ti(NMe2)4's C bonded to 3 H and N (the mean of 8 such atoms, at 290.83 eV in r²SCAN, which lie from 290.77 to 290.88)", "eV": {"r²SCAN": 0.24, "HSE06": 0.28, "PBEsol": 0.14}, "initial-state_part_in_r²SCAN_eV": 1.25, "final-state_part_in_r²SCAN_eV": -1.01}], "in_r²SCAN": {"bader_charge_without_and_with_the_hole_e": [0.31, -0.78], "species'_gain_of_bader_electrons_with_the_hole": 0.13, "range_of_the_like_atoms'_initial-state_shifts_from_this_one_eV": [0.0, 0.08], "correction_for_the_hole's_images_already_included_eV": 2.93}}, {"line": "N 1s", "atom": "N4", "which_is": "N in C6H18N3Ti, bonded to 2 C and Ti, and to Zn of the surface", "atoms_like_it_with_itself": 2, "bond_lengths_ang": {"C": [1.48, 1.48], "Ti": [2.03], "surface Zn": [2.07]}, "height_over_the_clean_face's_outermost_heavy_atom_ang": 0.5, "binding_energy_eV": {"r²SCAN": 404.69, "HSE06": 404.85, "PBEsol": 404.74}, "shifts": [{"from": "free Ti(NMe2)4's N bonded to 2 C and Ti", "eV": {"r²SCAN": 1.86, "HSE06": 1.95, "PBEsol": 1.75}, "initial-state_part_in_r²SCAN_eV": 2.85, "final-state_part_in_r²SCAN_eV": -0.99}], "in_r²SCAN": {"bader_charge_without_and_with_the_hole_e": [-1.28, -1.2], "species'_gain_of_bader_electrons_with_the_hole": 0.25, "range_of_the_like_atoms'_initial-state_shifts_from_this_one_eV": [0.0, 0.21], "correction_for_the_hole's_images_already_included_eV": 3.0}}, {"line": "N 1s", "atom": "N5", "which_is": "N in C6H18N3Ti, bonded to 2 C and Ti", "atoms_like_it_with_itself": 1, "bond_lengths_ang": {"C": [1.45, 1.45], "Ti": [1.88]}, "height_over_the_clean_face's_outermost_heavy_atom_ang": 3.0, "binding_energy_eV": {"r²SCAN": 404.58, "HSE06": 404.72, "PBEsol": 404.64}, "shifts": [{"from": "free Ti(NMe2)4's N bonded to 2 C and Ti", "eV": {"r²SCAN": 1.74, "HSE06": 1.83, "PBEsol": 1.64}, "initial-state_part_in_r²SCAN_eV": 2.62, "final-state_part_in_r²SCAN_eV": -0.88}], "in_r²SCAN": {"bader_charge_without_and_with_the_hole_e": [-1.24, -1.19], "species'_gain_of_bader_electrons_with_the_hole": 0.25, "correction_for_the_hole's_images_already_included_eV": 3.25}}, {"line": "C 1s", "atom": "C6", "which_is": "C in C6H18N3Ti, bonded to 3 H and N", "atoms_like_it_with_itself": 6, "bond_lengths_ang": {"H": [1.09, 1.1, 1.1], "N": [1.48]}, "height_over_the_clean_face's_outermost_heavy_atom_ang": 1.4, "binding_energy_eV": {"r²SCAN": 291.83, "HSE06": 291.92, "PBEsol": 291.68}, "shifts": [{"from": "free Ti(NMe2)4's C bonded to 3 H and N (the mean of 8 such atoms, at 290.83 eV in r²SCAN, which lie from 290.77 to 290.88)", "eV": {"r²SCAN": 1.0, "HSE06": 1.07, "PBEsol": 0.88}, "initial-state_part_in_r²SCAN_eV": 2.02, "final-state_part_in_r²SCAN_eV": -1.02}], "in_r²SCAN": {"bader_charge_without_and_with_the_hole_e": [0.25, -0.81], "species'_gain_of_bader_electrons_with_the_hole": 0.15, "range_of_the_like_atoms'_initial-state_shifts_from_this_one_eV": [-0.15, 0.45], "correction_for_the_hole's_images_already_included_eV": 3.09}}, {"line": "Zn 2p3/2", "atom": "Zn7", "which_is": "surface Zn bonded to 3 O, and to N of the species", "atoms_like_it_with_itself": 1, "bond_lengths_ang": {"O": [1.93, 1.94, 2.02], "species N": [2.07]}, "height_over_the_clean_face's_outermost_heavy_atom_ang": -1.6, "binding_energy_eV": {"r²SCAN": 1027.09, "HSE06": 1027.23, "PBEsol": 1026.95}, "shifts": [{"from": "the substrate's own line", "eV": {"r²SCAN": -0.07, "HSE06": -0.06, "PBEsol": -0.05}, "initial-state_part_in_r²SCAN_eV": 0.04, "final-state_part_in_r²SCAN_eV": -0.11}], "in_r²SCAN": {"bader_charge_without_and_with_the_hole_e": [1.27, 1.85], "correction_for_the_hole's_images_already_included_eV": 2.82}}, {"line": "Zn 2p3/2", "atom": "Zn8", "which_is": "surface Zn bonded to 3 O, and to N of the species", "atoms_like_it_with_itself": 1, "bond_lengths_ang": {"O": [1.88, 1.88, 2.14], "species N": [2.1]}, "height_over_the_clean_face's_outermost_heavy_atom_ang": -1.2, "binding_energy_eV": {"r²SCAN": 1027.46, "HSE06": 1027.61, "PBEsol": 1027.33}, "shifts": [{"from": "the substrate's own line", "eV": {"r²SCAN": 0.3, "HSE06": 0.31, "PBEsol": 0.33}, "initial-state_part_in_r²SCAN_eV": 0.47, "final-state_part_in_r²SCAN_eV": -0.17}], "in_r²SCAN": {"bader_charge_without_and_with_the_hole_e": [1.24, 1.81], "correction_for_the_hole's_images_already_included_eV": 2.86}}, {"line": "O 1s", "atom": "O9", "which_is": "surface O bonded to Ga, and to Ti of the species", "atoms_like_it_with_itself": 1, "bond_lengths_ang": {"Ga": [1.86], "species Ti": [1.75]}, "height_over_the_clean_face's_outermost_heavy_atom_ang": 0.3, "binding_energy_eV": {"r²SCAN": 536.77, "HSE06": 536.81, "PBEsol": 536.79}, "shifts": [{"from": "the substrate's own line", "eV": {"r²SCAN": 0.73, "HSE06": 0.76, "PBEsol": 0.71}, "initial-state_part_in_r²SCAN_eV": 0.71, "final-state_part_in_r²SCAN_eV": 0.02}], "in_r²SCAN": {"bader_charge_without_and_with_the_hole_e": [-1.15, -0.72], "correction_for_the_hole's_images_already_included_eV": 3.02}}, {"line": "Ga 2p3/2", "atom": "Ga10", "which_is": "surface Ga bonded to 3 O, and to N of the species", "atoms_like_it_with_itself": 1, "bond_lengths_ang": {"O": [1.82, 1.87, 1.88], "species N": [1.84]}, "height_over_the_clean_face's_outermost_heavy_atom_ang": -1.9, "binding_energy_eV": {"r²SCAN": 1122.76, "HSE06": 1122.87, "PBEsol": 1122.54}, "shifts": [{"from": "the substrate's own line", "eV": {"r²SCAN": -0.26, "HSE06": -0.29, "PBEsol": -0.22}, "initial-state_part_in_r²SCAN_eV": -0.31, "final-state_part_in_r²SCAN_eV": 0.05}], "in_r²SCAN": {"bader_charge_without_and_with_the_hole_e": [1.8, 2.18], "correction_for_the_hole's_images_already_included_eV": 2.8}}], "agreement_of_the_functionals": {"shifts_whose_sign_they_agree_on": 9, "shifts_whose_sign_they_disagree_on": 0, "other_shifts_within_0.1_eV_of_zero_in_one_or_more": 1, "their_mean_span": "0.12 eV, or 13% of the shifts' mean size"}, "clean_face's_top_atoms'_binding_energies_in_r²SCAN_eV": ["Ga bonded to 4 O, 2.5 Å deep: 1122.68", "Ga bonded to 4 O, 1.2 Å deep: 1123.17", "Zn bonded to 3 O, 3.0 Å deep: 1027.48", "Zn bonded to 3 O, 1.9 Å deep: 1028.13", "O bonded to Ga and In, 0.0 Å deep: 535.19", "O bonded to 2 Ga and Zn, 3.1 Å deep: 536.43", "O bonded to Zn and 2 Ga, 0.9 Å deep: 537.14", "O bonded to Ga, Zn and In, 2.0 Å deep: 536.06", "O bonded to Ga, Zn and In, 2.1 Å deep: 536.50", "O bonded to 3 Ga, 2.8 Å deep: 535.98", "O bonded to 3 Ga, 1.5 Å deep: 537.15", "O bonded to 2 Ga, 0.4 Å deep: 535.70"], "structure": {"about": "In Å, with z along the outward normal. The atoms with lines are numbered, and the rest of the species and the slab's nearest atoms follow.", "cell_ang": [[10.829, 0.0, 0.0], [0.318, 10.751, 0.0], [0.0, 0.0, 27.0]], "atoms": ["Ti1 0.00 0.00 0.00", "N2 -3.81 0.37 -1.35", "C3 -4.64 1.53 -1.06", "N4 -0.18 1.91 -0.67", "N5 -0.45 -0.13 1.83", "C6 2.09 -1.98 0.24", "Zn7 -0.29 2.00 -2.73", "Zn8 2.08 -0.67 -2.30", "O9 -0.90 -1.23 -0.84", "Ga10 -2.99 0.32 -3.01", "C 0.12 0.79 2.79", "C -1.38 -1.06 2.42", "H -0.65 1.41 3.26", "H 0.66 0.26 3.58", "H 0.84 1.47 2.31", "H -0.89 -1.67 3.19", "H -1.79 -1.72 1.65", "H -2.22 -0.53 2.89", "C 0.89 2.87 -0.34", "C -1.47 2.41 -0.15", "H 1.09 2.91 0.74", "H 1.81 2.62 -0.88", "H 0.61 3.88 -0.67", "H -2.24 1.65 -0.28", "H -1.79 3.30 -0.71", "H -1.39 2.68 0.91", "C 2.97 0.23 0.39", "N 1.90 -0.58 -0.21", "H 2.91 1.27 0.07", "H 3.95 -0.15 0.08", "H 2.91 0.19 1.49", "H 1.27 -2.62 -0.09", "H 3.02 -2.40 -0.15", "H 2.13 -2.02 1.33", "C -4.32 -0.86 -0.78", "H -4.70 1.69 0.03", "H -4.21 2.43 -1.50", "H -5.67 1.42 -1.43", "H -4.41 -0.77 0.31", "H -5.32 -1.14 -1.17", "H -3.64 -1.69 -0.98", "O -2.08 1.84 -3.43", "Ga -0.80 -2.10 -2.48", "O -3.97 -0.22 -4.51", "O 3.81 -0.09 -2.74", "O -1.84 -1.08 -3.50", "O 1.02 -2.14 -2.81", "O 0.09 3.87 -3.11", "O 1.02 0.71 -3.55", "O 1.81 -4.90 -1.18", "Zn 3.02 1.48 -3.48", "Ga 1.19 -3.95 -2.57", "Ga -2.60 -1.29 -5.31", "O 2.54 -7.43 -3.41", "O 5.14 -5.54 -2.02", "Zn -5.81 -0.35 -4.16", "In 3.20 -5.88 -2.27", "Ga 0.58 0.43 -5.35", "O -0.43 6.78 -2.58", "In 1.36 3.94 -4.83", "O 0.68 2.20 -5.94", "O -2.78 4.81 -3.53", "In -2.88 3.12 -4.87", "O -4.97 3.58 -4.59", "Ga -1.04 5.27 -3.46"]}, "run_times": ["the ground state of a slab in VASP, in PBEsol and then r²SCAN and then HSE06, with its answer to a field (130 atoms): 2,609 s on 16 vCPUs (AMD EPYC).", "a core hole of a slab in VASP, in PBEsol and then r²SCAN and then HSE06, 10 runs (130 atoms): 1,059 to 1,925 s each on 16 vCPUs (AMD EPYC, Intel Xeon)."]}